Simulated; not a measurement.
{"formula": "HfZrO4", "space_group": "P2_1", "property": "point defect", "of": {"defect": "S on O's site", "site": ["O", "2a", 0.428, 0.1387, 0.3662]}, "method": {"name": "HSE06 supercell at one k-point, with the atoms relaxed from where r²SCAN left them after a search in PBEsol, and corrected for its size, with r²SCAN's changes of energy in a larger supercell of 192 atoms", "program": "VASP 6.6.1, with our DFT code for the band gap and the permittivities, and pydefect 0.10.1 for the correction", "known_error": "This sort of defect wasn't checked systematically, but donors' levels deeper than 0.1 eV were 0.3 eV from measured ones on average, and anion vacancies' 0.5 eV; those tests had no larger supercell and no relaxation in the hybrid. This method failed a later check on impurities of many sorts, though it would have passed without the cases in Ge. It missed 11 of 52 measured levels, and we allowed at most a fifth. With each missed one put at a band edge, it was off by 17% of the gap on average, and a guess of mid-gap by 24%. That leaves out 54 more, which it hadn't settled or hadn't been run for. Of the 33 in hosts other than Ge it missed 2, and was off by 9%, against that guess's 24%."}, "notes": ["No charge more positive than +4 was calculated, though it may reach one, so a level may be missing. An electron that might trap itself beside it wasn't sought. Only the nearest neighbours are listed, so longer bonds may be left out. An element's sites are numbered in the order in which the structure lists them.", "The remaining notes are on the crystal's structure and ground state.", "The gap in r²SCAN is typically 20 to 30% too narrow, by our tests."], "structure": {"cell": {"a": 5.051, "b": 5.078, "c": 5.267, "beta": 90.03}, "sites": [["Hf", "2a", 0.2324, 0, 0.032], ["Zr", "2a", 0.2341, 0.5011, 0.4687], ["O", "2a", 0.0367, 0.2498, 0.7327], ["O", "2a", 0.0386, 0.7501, 0.7709], ["O", "2a", 0.428, 0.1387, 0.3662], ["O", "2a", 0.4338, 0.6433, 0.133]], "relaxed_in": "r²SCAN", "starting_structure": "an ordered model of a disordered alloy, made by putting other elements into a structure from the Materials Project or the Crystallography Open Database and relaxing it with the learned potential PET-OMat"}, "values": {"host_band_gap_eV": 5.74, "stable_charges": [4, 2, 0, -1, -2], "further_charges_may_be_stable": true, "transition_levels": [{"charges": "+4/+2", "above_valence_band_eV": 1.44, "below_conduction_band_eV": 4.3}, {"charges": "+2/0", "above_valence_band_eV": 1.98, "below_conduction_band_eV": 3.75}, {"charges": "0/-1", "above_valence_band_eV": 5.31, "below_conduction_band_eV": 0.42}, {"charges": "-1/-2", "above_valence_band_eV": 5.43, "below_conduction_band_eV": 0.3}], "capture_of_a_carrier": {"charge_before": -1, "captures": "hole", "zero_phonon_line_eV": 5.31, "relaxation_energy_eV": 0.7, "mean_phonon_energy_meV": 69, "huang_rhys_factor": 10.2, "classical_barrier_to_nonradiative_capture_eV": 7.55, "emission_peak_if_radiative_eV": 4.61, "emission_width_at_300_K_eV": 0.56}}, "ground_state": {"method": "r²SCAN", "program": "our DFT code", "energy_above_hull_meV_per_atom": 19, "magnetic_order": "none"}, "notes_on_the_results": {"notes": ["Charges from +4 to −2 were calculated, in a supercell of 96 atoms whose images lie 10.5 Å apart. There, at one mean-value k-point, away from Γ, VASP relaxed 141 defect structures with PBEsol, and then, with r²SCAN, the best at each charge that the defect held. A relaxation stops, often at its first step in the second functional, once it is predicted to gain under 4 meV more in the first or 8 meV in the second, and that gain is counted. One that runs out of steps may have up to 50 meV left. The size correction (after Kumagai and Oba) uses a static permittivity of 20 to 26 by axis. Each of three sites of O had its own search through the charges. The numbers here are for the site O3, on which the defect costs least in r²SCAN, to within 0.1 eV, in mid-gap. Of the four sites that O has, only three were calculated.", "VASP then relaxed the perfect cell and seven of the defect's structures in HSE06, on the same lattice. The perfect cell's atoms moved by up to 0.03 Å, which gained 0.05 eV, and the defect's structures were given the same moves beforehand. The valence-band top is the perfect cell's highest level, moved by r²SCAN's step from its k-point to the true top. The gap of 5.74 eV is HSE06's by our DFT code on r²SCAN's structure, plus the 0.03 eV by which relaxing widened it at the cell's k-point. These values leave out spin–orbit coupling, which narrows the ground state's gap by 0.03 eV.", "With r²SCAN, VASP also relaxed the states that are stable or nearly so in a larger supercell, of 192 atoms whose images lie 14.3 Å apart, and corrected them likewise. That changed their energies by +0.26 eV at +4, +0.02 eV at +3, −0.04 eV at +2, +0.01 eV at +1, +0.02 eV at 0, +0.01 eV at −1 and +0.04 eV at −2. HSE06 wasn't run in that cell, and its energies at those charges are given the same changes. A still larger cell might move a level by up to as much again, either way.", "As the Fermi level rises through the gap, the defect's charge goes from +4 to +2, then 0, then −1, then −2. (+4/+2) lies 1.44 eV above the valence-band top and 4.30 eV below the conduction-band bottom. It takes more than one electron at once (negative U), and there the charge +3 lies 0.84 eV higher. (+2/0) lies 1.98 eV above the valence-band top and 3.75 eV below the conduction-band bottom. It takes more than one electron at once (negative U), and there the charge +1 lies 0.53 eV higher. (0/−1) lies 5.31 eV above the valence-band top and 0.42 eV below the conduction-band bottom. (−1/−2) lies 5.43 eV above the valence-band top and 0.30 eV below the conduction-band bottom.", "Counting from the valence-band top, the study from r²SCAN's energies, in HSE06's gap of 5.71 eV on r²SCAN's structure, has (+4/+2) at 1.33 eV; (+2/0) at 1.84 eV.", "At a charge of 0, it has 2 Zr at 2.37 to 2.49 Å, 1 Hf at 2.40 Å and 5 O at 2.59 to 2.83 Å, where O had 2 Zr at 2.04 to 2.14 Å, 1 Hf at 2.14 Å and 5 O at 2.53 to 3.00 Å, and lies 0.4 Å off the site. At a charge of −1, with one unpaired electron and 60% of the atoms' spin on one Zr, it has 2 Zr at 2.36 to 2.48 Å, 1 Hf at 2.39 Å and 5 O at 2.62 to 2.87 Å, where O had 2 Zr at 2.04 to 2.14 Å, 1 Hf at 2.14 Å and 5 O at 2.53 to 3.00 Å, and lies 0.4 Å off the site. At a charge of −2, it has 2 Zr at 2.38 to 2.47 Å, 1 Hf at 2.39 Å and 4 O at 2.65 to 2.82 Å, where O had 2 Zr at 2.04 to 2.14 Å, 1 Hf at 2.14 Å and 4 O at 2.53 to 2.84 Å, and lies 0.3 Å off the site. At a charge of +2, it has 1 O at 1.67 Å, where O had 2 Zr at 2.04 to 2.14 Å and 1 Hf at 2.14 Å (of which 1 Hf is now 2.43 Å away and 2 Zr are now 2.42 to 2.53 Å away), and lies 0.3 Å off the site, and one O atom has moved 0.8 Å towards the defect's site. At a charge of +4, it has 2 O at 1.56 to 1.59 Å, where O had 2 Zr at 2.04 to 2.14 Å and 1 Hf at 2.14 Å (of which 1 Hf is now 2.37 Å away and 2 Zr are now 2.52 to 3.55 Å away), and lies 1.2 Å off the site, and one Hf atom has moved 0.7 Å away from the defect's site.", "The defect's own relaxation in HSE06 gained 0.05 eV at +4, 0.04 eV at +3, 0.03 eV at +2, 0.02 eV at +1, 0.01 eV at 0, 0.04 eV at −1 and 0.27 eV at −2.", "At a charge of −1 the defect can capture a hole from the valence-band top, which frees 5.31 eV. The atoms then move, by 1.4 amu^½ Å in mass-weighted distance, and give 0.70 eV to phonons, so the emission peaks at 4.61 eV. Of that relaxation, 0.27 eV is the correction for the cell's size, mostly for the ions' polarisation beyond it. The motion and its forces are only those within the cell. By the forces that set off that motion, the phonons' mean energy is 69 meV, and so the Huang–Rhys factor is 10. That makes the band 0.52 eV wide at half its height in the cold, and 0.56 eV at 300 K. The two states' parabolas cross 7.6 eV up, which is the classical barrier to capture without light. Any error in HSE06's gap passes into these energies. Stiff modes rule the phonons' mean energy, so the Huang–Rhys factor is a lower bound. In our one test, HSE06 put the emission of C in GaN 0.6 eV too low.", "The levels on the other sites are only for information, and are from r²SCAN's energies in the first supercell, counted from HSE06's valence-band top. On O1 it costs 0.65 eV more in mid-gap, and has (+4/+2) at 1.81 eV; (+2/0) at 1.90 eV; (0/−1) at 4.99 eV; (−1/−2) at 5.02 eV. On O2 it costs 0.66 eV more in mid-gap, and has (+4/+2) at 1.74 eV; (+2/0) at 1.89 eV, though not all of that is settled.", "The charge −1 is stable by only 0.06 eV, which is within this method's error, so it may not be stable at all. The study in r²SCAN doesn't count a charge of −1 or −2, since a carrier is too loosely held there. By that study one electron traps itself in the perfect crystal, and gains 0.38 eV. So the last electron may belong or pass to the host, and those charges may not be stable. HSE06 often makes so wide a gap too narrow, by a few tenths of an eV or, in the widest, by over 2 eV, so levels may lie further from one edge or both than is given, and one just inside the true gap may be missed.", "The functionals r²SCAN, HSE06 and DD-RSH-CAM agree that this defect can turn positive (a donor level), but not on whether it can also turn negative (an acceptor level): in r²SCAN it is stable at a charge of +4, +2 and 0; in HSE06 and DD-RSH-CAM at +4, +2, 0, −1 and −2. A level counts here however deep it is, and needn't dope the crystal. In r²SCAN a state at a disputed charge isn't counted, so that difference may not be real. Further charges may be stable in each. Of the levels that can be compared, (+4/+2) differs most: r²SCAN, HSE06 and DD-RSH-CAM put it 23%, 25% and 31% of the way up their gaps, and differ by 8% of the gap. These results aren't independent: each hybrid starts from r²SCAN's structures and spins and tries no other charge, and r²SCAN takes HSE06's band edges."]}, "run_times": {"this_property": ["Our DFT code, r²SCAN single point (12 atoms, 90 k-points): 17 s on 4 vCPUs (Intel Xeon Platinum 8488C).", "Our DFT code, HSE06 single point with band energies (12 atoms, 36 k-points, bands at 9 k-points): 2.0 min on 16 vCPUs (AMD EPYC).", "Our DFT code, r²SCAN single point with band energies (12 atoms, 128 k-points, bands at 4 k-points): 21 s on 4 vCPUs (Intel Xeon).", "Our DFT code, r²SCAN DFPT Γ-point phonons, permittivity and Born charges with their ground state (12 atoms, 90 k-points, further k-points of its own for the field's response): 1.8 min on 4 vCPUs (Intel Xeon 6975P-C).", "pydefect, finite-size charge corrections, 177 runs: 1 to 6 s each on 4 vCPUs, summing to 6.8 min.", "Its runs, timed or not, include those on the perfect crystal, and the semilocal search for the defect's structures."]}}